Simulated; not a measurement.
{"formula": "NaNpH2Cl8", "space_group": "P-1", "property": "refractive index and optical absorption", "method": {"name": "r²SCAN+rVV10 by independent particles, moved to HSE06's gap, without excitons, local fields, phonons or spin–orbit coupling", "program": "dft", "known_error": "We have no test on magnets, and in our tests on 54 other crystals with direct gaps over 1.2 eV, it missed the refractive index measured below the gap by 3% on average."}, "notes": ["Spin–orbit coupling, which is left out, splits a partly filled f shell, and may change the gap and this spectrum markedly.", "The onsets share the error of HSE06's gap. We have no test on such magnets, and in our tests on four magnetic dioxides of actinides HSE06 missed the measured gap by 0.3 eV on average.", "Coordinates of k are in the reciprocal axes of the conventional cell.", "The remaining notes are on the crystal's structure and ground state.", "The crystal's structure is within 0.1 Å of space group C2/m.", "A partly filled 5f shell has several states in r²SCAN, and a calculation can end in one that is up to 0.1 eV per atom above the lowest, with another gap and another ranking of the magnetic orders.", "The ground state's moments on neptunium are the spins alone, without the orbital moments that spin–orbit coupling brings. The real moments on neptunium, and their order, may be quite different, or they may vanish.", "r²SCAN puts the filled 5f levels of neptunium too high and the empty ones too low, so the real gap may be much wider than r²SCAN's, as it was by 1.5 to 2 eV in our tests of three dioxides.", "With spin–orbit coupling a gap in r²SCAN+rVV10 is usually too narrow, so it needn't be nearer the real one than the gap without.", "r²SCAN+rVV10 can choose the wrong magnetic order, or give one to a crystal that really has none."], "caution": "Some of these results are doubtful; see the notes after them.", "values": {"refractive_index_at_long_wavelengths": 1.77, "electronic_permittivity": 3.15, "refractive_index_at_589_nm": 1.83, "refractive_index_at_589_nm_by_polarisation": {"at 41° from a": 1.79, "at 23° from c": 1.84, "at 34° from b": 1.87}, "birefringence_at_long_wavelengths": 0.064, "birefringence_at_589_nm": 0.08, "abbe_number": null, "onset_of_direct_absorption_at_1_per_μm_eV": 3.5, "onset_above_band_gap_eV": 0.88, "onset_of_direct_absorption_at_10_per_μm_eV": 3.61, "direct_absorption_at_589_nm_per_μm": 0, "efficiency_of_an_ideal_solar_cell_0.5_μm_thick_by_direct_absorption_percent": 3.3}, "structure": {"cell": {"a": 6.292, "b": 6.329, "c": 7.856, "alpha": 89.39, "beta": 89.36, "gamma": 73.65}, "sites": [["Na", "1a", 0, 0, 0], ["Np", "1b", 0, 0, 0.5], ["H", "2i", 0.2852, 0.2834, 0.1767], ["Cl", "2i", 0.2345, 0.7631, 0.2709], ["Cl", "2i", 0.2346, 0.7627, 0.729], ["Cl", "2i", 0.2462, 0.2474, 0.4913], ["Cl", "2i", 0.28, 0.2775, 0.0121]], "relaxed_in": "r²SCAN+rVV10", "starting_structure": "a calculated one from the Alexandria database"}, "ground_state": {"method": "r²SCAN+rVV10", "program": "dft", "energy_above_hull_meV_per_atom": 15, "magnetic_order": "ferromagnetic", "kind_of_order_is_decided_in_this_method": false}, "notes_on_the_results": {"notes": ["Every transition is moved up by 1.56 eV, which makes the least direct gap 2.65 eV, as in HSE06. The band gap in HSE06 is 2.61 eV, and without phonons nothing is absorbed between the two.", "The transition across r²SCAN+rVV10's least direct gap, at the zone-boundary point k = (0, 0.5, 0.5), is forbidden or nearly so: its Kane energy 2|p|²/m is under 0.01 eV. The first transition at that point whose mean Kane energy is 1 eV or more lies 3.02 eV higher.", "Direct absorption that is under 1 per μm, but can still matter in a thick piece, begins at the least direct gap of 2.65 eV.", "Some polarisation reaches 1 per μm at 2.69 eV, but from 2.77 to 3.07 eV none does, and only at 3.57 eV do they all. The first polarisation lies at 7° from b and the last at 37° from a, 78° apart. In between, the strongest absorption falls back to 0.00 per μm, at 3.41 eV.", "Up to 10 eV, the mean ε₂, smoothed by 0.1 eV, has 6 peaks, of which the lowest in energy and the most prominent are 1.6 at 3.7 eV, 2.9 at 6.0 eV, 2.0 at 7.0 eV and 2.8 at 8.9 eV.", "The mean index rises by 0.0548 from 656 to 486 nm, for an Abbe number of 15.2, which doesn't count, since the crystal absorbs at or near those wavelengths.", "Sunlight (AM1.5G) offers 4.9 mA/cm² above the band gap of 2.61 eV, of which a film 500 nm thick on a mirror, with no reflection at its front, absorbs 1.6. With only the radiative loss of a perfect absorber with that gap, a film's efficiency would be 3.3%. That is as uncertain as the absorption near the edge.", "The shift exceeds the gap that it corrects, so the strength of the absorption near the edge is uncertain. Where that absorption is strong, the index is uncertain too, even at long wavelengths. In a magnet one shift for all transitions is crude, and those within an ion's own shell, which colour many such crystals, are missing. Local fields would lower the index and the absorption most for light polarised perpendicular to its chains. With Np, spin–orbit coupling could lower the edge by anything from almost nothing to about 1.2 eV, and no value from this spectrum is corrected for that. If p, d or f levels of Np form a band edge, spin–orbit coupling mixes them, which can brighten a weak or forbidden transition, though not one that parity forbids, and can shrink the spread between polarisations. r²SCAN+rVV10 misplaces the f levels of Np, so the transitions from or to them are unreliable.", "A weaker band lies below the main absorption, and the onset at 1 per μm may be either's.", "The remaining notes are on the crystal's structure and ground state.", "The crystal's relaxation moved far from the starting structure.", "The magnetic order is undecided, since the lowest states are too close to rank with confidence.", "The gap depends on the order: in r²SCAN+rVV10 and on the same k-points, another state, with opposed spins and no net moment, has a gap that is 0.07 eV wider."]}, "run_times": {"this_property": ["HSE06 single point with band energies, 2 runs (12 atoms, 24 k-points, bands at 4 k-points, spin-polarised): 7.0 to 13 min each on 16 vCPUs (Intel Xeon).", "PBEsol+U single point, 2 runs (12 atoms, 8 k-points, spin-polarised): 15 s to 2.3 min each on 4 vCPUs (Intel Xeon).", "PBEsol+U search for the lowest filling of the orbitals (12 atoms, 8 k-points, spin-polarised, light settings): 96 s on 4 vCPUs (Intel Xeon).", "r²SCAN+rVV10 single point with independent-particle optics, 2 runs (12 atoms, 144 k-points, spin-polarised): 2.7 min (1 k-point for the optics, 31 empty bands) and 14 min (67 empty bands, k·p interpolation between the k-points) on 16 vCPUs (Intel Xeon).", "Together these used 9.9 vCPU-hours."]}}